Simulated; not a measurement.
{"series": "Ions by the loss of NHMe from M(NHMe)(NMe2)3, in the gas", "what_changes": "the central atom, M", "about": "These values are gathered from the members' own records, and the series may have further members that aren't given here. A pair of members is compared in the methods that have both. The methods disagree on it if two put it in opposite orders, each by more than any stated margin, and it's otherwise too close to tell if one is within that margin. Signs are counted likewise. A percentage is null where the mean size is within the margin. Agreement between methods doesn't show that they're right.", "quantities": [{"quantity": "the threshold at 0 K of dissociative attachment, with the electron on what is lost, in eV", "methods_and_checks": ["A threshold is the least energy that an electron has to bring for the parts at rest, with no barrier or resonance calculated, and a negative one means that the step gives out energy. Single points in PySCF, in a triple-zeta basis with diffuse functions (quadruple zeta for CCSD(T)), on ωB97X-D3(BJ) structures, with a shared spin–orbit shift and, unless the value is vertical, zero-point energy. A member may never have been made. Each ion has the lowest form that any start reached. Other isomers weren't searched for, and may lie lower. Thresholds of attachment aren't checked against measurements."], "members": [{"member": "e⁻ + Ti(NHMe)(NMe2)3 → Ti(NMe2)3 + NHMe⁻", "ωB97M-V": 3.07, "PBE0-D3(BJ)": 3.18, "r²SCAN-D4": 3.28, "B2GP-PLYP-D3(BJ)": 3.43}, {"member": "e⁻ + Zr(NHMe)(NMe2)3 → Zr(NMe2)3 + NHMe⁻", "ωB97M-V": 3.61, "PBE0-D3(BJ)": 3.57, "r²SCAN-D4": 3.47, "B2GP-PLYP-D3(BJ)": 3.68}, {"member": "e⁻ + Hf(NHMe)(NMe2)3 → Hf(NMe2)3 + NHMe⁻", "ωB97M-V": 3.97, "PBE0-D3(BJ)": 3.88, "r²SCAN-D4": 3.8, "B2GP-PLYP-D3(BJ)": 3.99}], "agreement": {"margin": 0.05, "all methods": {"on_each_member's_sign": {"agree": 3, "disagree": 0}, "on_each_pair's_order": {"agree": 3, "disagree": 0}}, "PBE0-D3(BJ) against ωB97M-V": {"on_each_member's_sign": {"agree": 3, "disagree": 0}, "on_each_pair's_order": {"agree": 3, "disagree": 0}, "mean_difference": -0.00667, "mean_absolute_difference_as_percent_of_the_mean_size": 2.3, "mean_absolute_difference_in_changes_between_members_as_percent_of_their_mean_size": 22.2}, "r²SCAN-D4 against ωB97M-V": {"on_each_member's_sign": {"agree": 3, "disagree": 0}, "on_each_pair's_order": {"agree": 3, "disagree": 0}, "mean_difference": -0.0333, "mean_absolute_difference_as_percent_of_the_mean_size": 4.9, "mean_absolute_difference_in_changes_between_members_as_percent_of_their_mean_size": 42.2}, "B2GP-PLYP-D3(BJ) against ωB97M-V": {"on_each_member's_sign": {"agree": 3, "disagree": 0}, "on_each_pair's_order": {"agree": 3, "disagree": 0}, "mean_difference": 0.15, "mean_absolute_difference_as_percent_of_the_mean_size": 4.2, "mean_absolute_difference_in_changes_between_members_as_percent_of_their_mean_size": 37.8}}}, {"quantity": "the threshold at 0 K of dissociative ionisation, in eV", "methods_and_checks": ["A threshold is the least energy that an electron has to bring for the parts at rest, with no barrier or resonance calculated, and a negative one means that the step gives out energy. Single points in PySCF, in a triple-zeta basis with diffuse functions (quadruple zeta for CCSD(T)), on ωB97X-D3(BJ) structures, with a shared spin–orbit shift and, unless the value is vertical, zero-point energy. A member may never have been made. Each ion has the lowest form that any start reached. Other isomers weren't searched for, and may lie lower. The check that follows covers only the members that are marked as within it. On 16 measured thresholds of dissociative ionisation (of halomethanes, three hydrides and three carbonyls), ωB97M-V is off by a mean of 0.25 eV (2.1%), which passes the limit of 3% that was set beforehand, as do its trends."], "members": [{"member": "e⁻ + Ti(NHMe)(NMe2)3 → Ti(NMe2)3⁺ + NHMe + 2 e⁻", "ωB97M-V": 9.21, "PBE0-D3(BJ)": 9.05, "r²SCAN-D4": 8.94, "B2GP-PLYP-D3(BJ)": 9.09}, {"member": "e⁻ + Zr(NHMe)(NMe2)3 → Zr(NMe2)3⁺ + NHMe + 2 e⁻", "ωB97M-V": 9.17, "PBE0-D3(BJ)": 8.98, "r²SCAN-D4": 8.87, "B2GP-PLYP-D3(BJ)": 9.1}, {"member": "e⁻ + Hf(NHMe)(NMe2)3 → Hf(NMe2)3⁺ + NHMe + 2 e⁻", "ωB97M-V": 9.59, "PBE0-D3(BJ)": 9.39, "r²SCAN-D4": 9.3, "B2GP-PLYP-D3(BJ)": 9.52}], "agreement": {"margin": 0.05, "all methods": {"on_each_member's_sign": {"agree": 3, "disagree": 0}, "on_each_pair's_order": {"agree": 2, "disagree": 0, "too_close_to_tell": 1}}, "PBE0-D3(BJ) against ωB97M-V": {"on_each_member's_sign": {"agree": 3, "disagree": 0}, "on_each_pair's_order": {"agree": 2, "disagree": 0, "too_close_to_tell": 1}, "mean_difference": -0.183, "mean_absolute_difference_as_percent_of_the_mean_size": 2.0, "mean_absolute_difference_in_changes_between_members_as_percent_of_their_mean_size": 9.5}, "r²SCAN-D4 against ωB97M-V": {"on_each_member's_sign": {"agree": 3, "disagree": 0}, "on_each_pair's_order": {"agree": 2, "disagree": 0, "too_close_to_tell": 1}, "mean_difference": -0.287, "mean_absolute_difference_as_percent_of_the_mean_size": 3.1, "mean_absolute_difference_in_changes_between_members_as_percent_of_their_mean_size": 7.1}, "B2GP-PLYP-D3(BJ) against ωB97M-V": {"on_each_member's_sign": {"agree": 3, "disagree": 0}, "on_each_pair's_order": {"agree": 2, "disagree": 0, "too_close_to_tell": 1}, "mean_difference": -0.0867, "mean_absolute_difference_as_percent_of_the_mean_size": 0.9, "mean_absolute_difference_in_changes_between_members_as_percent_of_their_mean_size": 11.9}}}, {"quantity": "the threshold at 0 K of dissociative attachment, with the electron on what remains, in eV", "methods_and_checks": ["A threshold is the least energy that an electron has to bring for the parts at rest, with no barrier or resonance calculated, and a negative one means that the step gives out energy. Single points in PySCF, in a triple-zeta basis with diffuse functions (quadruple zeta for CCSD(T)), on ωB97X-D3(BJ) structures, with a shared spin–orbit shift and, unless the value is vertical, zero-point energy. A member may never have been made. Each ion has the lowest form that any start reached. Other isomers weren't searched for, and may lie lower. Thresholds of attachment aren't checked against measurements."], "members": [{"member": "e⁻ + Ti(NHMe)(NMe2)3 → Ti(NMe2)3⁻ + NHMe", "note": "The singlet of Ti(NMe2)3⁻ lies too close to its triplet to be sure of its spin.", "ωB97M-V": 3.42, "PBE0-D3(BJ)": 3.37, "r²SCAN-D4": 3.53, "B2GP-PLYP-D3(BJ)": 3.83}, {"member": "e⁻ + Zr(NHMe)(NMe2)3 → Zr(NMe2)3⁻ + NHMe", "ωB97M-V": 3.92, "PBE0-D3(BJ)": 3.76, "r²SCAN-D4": 3.65, "B2GP-PLYP-D3(BJ)": 3.83}, {"member": "e⁻ + Hf(NHMe)(NMe2)3 → Hf(NMe2)3⁻ + NHMe", "ωB97M-V": 4.25, "PBE0-D3(BJ)": 4.05, "r²SCAN-D4": 3.97, "B2GP-PLYP-D3(BJ)": 4.15}], "agreement": {"margin": 0.05, "all methods": {"on_each_member's_sign": {"agree": 3, "disagree": 0}, "on_each_pair's_order": {"agree": 2, "disagree": 0, "too_close_to_tell": 1}}, "PBE0-D3(BJ) against ωB97M-V": {"on_each_member's_sign": {"agree": 3, "disagree": 0}, "on_each_pair's_order": {"agree": 3, "disagree": 0}, "mean_difference": -0.137, "mean_absolute_difference_as_percent_of_the_mean_size": 3.5, "mean_absolute_difference_in_changes_between_members_as_percent_of_their_mean_size": 18.1}, "r²SCAN-D4 against ωB97M-V": {"on_each_member's_sign": {"agree": 3, "disagree": 0}, "on_each_pair's_order": {"agree": 3, "disagree": 0}, "mean_difference": -0.147, "mean_absolute_difference_as_percent_of_the_mean_size": 5.7, "mean_absolute_difference_in_changes_between_members_as_percent_of_their_mean_size": 47.0}, "B2GP-PLYP-D3(BJ) against ωB97M-V": {"on_each_member's_sign": {"agree": 3, "disagree": 0}, "on_each_pair's_order": {"agree": 2, "disagree": 0, "too_close_to_tell": 1}, "mean_difference": 0.0733, "mean_absolute_difference_as_percent_of_the_mean_size": 5.2, "mean_absolute_difference_in_changes_between_members_as_percent_of_their_mean_size": 61.4}}}]}